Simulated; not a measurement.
{"formula": "ZrO2", "space_group": "P2_1/c", "property": "point defect", "of": {"defect": "interstitial Fe"}, "method": {"name": "HSE06 supercell at one k-point, with the atoms relaxed from where r²SCAN left them after a search in PBEsol, and corrected for its size, with r²SCAN's changes of energy in a larger supercell of 144 atoms", "program": "VASP 6.6.1, with our DFT code for the band gap and the permittivities, and pydefect 0.10.1 for the correction", "known_error": "Twelve levels of V to Ni in five semiconductors, none an oxide or halide, lay 0.2 eV too near the valence band on average and up to 0.75; those tests had no larger supercell and no relaxation in the hybrid. This method failed a later check on impurities of many sorts, though it would have passed without the cases in Ge. It missed 11 of 52 measured levels, and we allowed at most a fifth. With each missed one put at a band edge, it was off by 17% of the gap on average, and a guess of mid-gap by 24%. That leaves out 54 more, which it hadn't settled or hadn't been run for. Of the 33 in hosts other than Ge it missed 2, and was off by 9%, against that guess's 24%."}, "notes": ["Charges from +4 to −2 were calculated, in a supercell of 72 atoms whose images lie 9.6 Å apart. There, at one mean-value k-point, away from Γ, VASP relaxed 50 defect structures with PBEsol, and then, with r²SCAN, the best at each charge that the defect held. A relaxation stops, often at its first step in the second functional, once it is predicted to gain under 4 meV more in the first or 8 meV in the second, and that gain is counted. One that runs out of steps may have up to 50 meV left. The size correction (after Kumagai and Oba) uses a static permittivity of 17 to 23 by axis.", "Only its likeliest places were calculated, so a lower one may have been missed. Only the nearest neighbours are listed, so longer bonds may be left out.", "The remaining notes are on the crystal's structure and ground state.", "The gap in r²SCAN is typically 20 to 30% too narrow, by our tests."], "caution": "Some of these results are doubtful; see the notes after them.", "values": {"host_band_gap_eV": 5.26, "stable_charges": [4, 3, 2, 1, 0, -1], "transition_levels": [{"charges": "+4/+3", "above_valence_band_eV": 0.27, "below_conduction_band_eV": 4.98}, {"charges": "+3/+2", "above_valence_band_eV": 2.08, "below_conduction_band_eV": 3.18}, {"charges": "+2/+1", "above_valence_band_eV": 3.18, "below_conduction_band_eV": 2.08}, {"charges": "+1/0", "above_valence_band_eV": 4.47, "below_conduction_band_eV": 0.78}, {"charges": "0/-1", "above_valence_band_eV": 4.88, "below_conduction_band_eV": 0.37}], "capture_of_a_carrier": {"charge_before": 3, "captures": "electron", "zero_phonon_line_eV": 3.18, "relaxation_energy_eV": 0.86, "mean_phonon_energy_meV": 71, "huang_rhys_factor": 12.0, "classical_barrier_to_nonradiative_capture_eV": 1.57, "emission_peak_if_radiative_eV": 2.32, "emission_width_at_300_K_eV": 0.62}}, "structure": {"cell": {"a": 5.154, "b": 5.225, "c": 5.332, "beta": 99.41}, "sites": [["Zr", "4e", 0.2239, 0.0422, 0.2903], ["O", "4e", 0.0503, 0.7427, 0.5222], ["O", "4e", 0.4313, 0.1674, 0.6551]], "relaxed_in": "r²SCAN", "starting_structure": "a measured one from the Crystallography Open Database"}, "ground_state": {"method": "r²SCAN", "program": "our DFT code", "energy_above_hull_meV_per_atom": 0, "magnetic_order": "none"}, "notes_on_the_results": {"notes": ["VASP then relaxed the perfect cell and seven of the defect's structures in HSE06, on the same lattice. The perfect cell's atoms moved by up to 0.01 Å, which gained 0.03 eV, and the defect's structures were given the same moves beforehand. The valence-band top is the perfect cell's highest level, moved by r²SCAN's step from its k-point to the true top. The gap of 5.26 eV is HSE06's by our DFT code on r²SCAN's structure, plus the 0.05 eV by which relaxing widened it at the cell's k-point.", "With r²SCAN, VASP also relaxed the states that are stable or nearly so in a larger supercell, of 144 atoms whose images lie 12.5 Å apart, and corrected them likewise. That changed their energies by 0.00 eV at +4, +0.02 eV at +3, 0.00 eV at +2, −0.01 eV at +1, 0.00 eV at 0, −0.01 eV at −1 and −0.01 eV at −2. HSE06 wasn't run in that cell, and its energies at those charges are given the same changes.", "As the Fermi level rises through the gap, the defect's charge goes from +4 to +3, then +2, then +1, then 0, then −1. (+4/+3) lies 0.27 eV above the valence-band top and 4.98 eV below the conduction-band bottom. (+3/+2) lies 2.08 eV above the valence-band top and 3.18 eV below the conduction-band bottom. (+2/+1) lies 3.18 eV above the valence-band top and 2.08 eV below the conduction-band bottom. (+1/0) lies 4.47 eV above the valence-band top and 0.78 eV below the conduction-band bottom. (0/−1) lies 4.88 eV above the valence-band top and 0.37 eV below the conduction-band bottom.", "Counting from the valence-band top, the study from r²SCAN's energies, in HSE06's gap of 5.21 eV on r²SCAN's structure, has (+4/+3) at 0.65 eV; (+3/+2) at 2.17 eV; (+2/+1) at 3.29 eV; (+1/0) at 4.09 eV; (0/−1) at 4.43 eV; (−1/−2) at 5.17 eV.", "At a charge of +2, with two unpaired electrons and 95% of the atoms' spin on one Fe, it has 4 O at 1.88 to 1.90 Å. At a charge of +1, with three unpaired electrons and 89% of the atoms' spin on one Fe, it has 4 O at 2.00 to 2.05 Å. At a charge of +3, with three unpaired electrons and 94% of the atoms' spin on one Fe, it has 4 O at 1.82 to 1.85 Å. At a charge of 0, with two unpaired electrons and 78% of the atoms' spin on one Fe, it has 3 O at 1.97 to 2.04 Å. At a charge of +4, with four unpaired electrons and 85% of the atoms' spin on one Fe, it has 5 O at 1.79 to 2.11 Å.", "At a charge of −2 it can rearrange, but the best such structure that was found misses being stable by 0.43 eV where it comes nearest: it has 4 O at 1.93 to 2.17 Å.", "The defect's own relaxation in HSE06 gained 0.02 eV at +4, 0.01 eV at +3, 0.02 eV at +2, 0.02 eV at +1, 0.03 eV at 0, 0.02 eV at −1 and 0.06 eV at −2.", "At a charge of +3 the defect can capture an electron from the conduction-band bottom, which frees 3.18 eV. The atoms then move, by 1.5 amu^½ Å in mass-weighted distance, and give 0.86 eV to phonons, so the emission peaks at 2.32 eV. Of that relaxation, 0.31 eV is the correction for the cell's size, mostly for the ions' polarisation beyond it. The motion and its forces are only those within the cell. By the forces that set off that motion, the phonons' mean energy is 71 meV, and so the Huang–Rhys factor is 12. That makes the band 0.58 eV wide at half its height in the cold, and 0.62 eV at 300 K. The two states' parabolas cross 1.6 eV up, which is the classical barrier to capture without light. Any error in HSE06's gap passes into these energies. Stiff modes rule the phonons' mean energy, so the Huang–Rhys factor is a lower bound. This isn't the light of a transition within Fe's own d or f shells, which wasn't calculated. In our one test, HSE06 put the emission of C in GaN 0.6 eV too low.", "Where Fe has a partly filled d or f shell, its levels are less sure, since its starting structures and spins come from semilocal functionals, and a hybrid too can misplace such a shell. That near the valence-band top, and at so high a charge, (+4/+3) may not lie in the gap at all, given the error of the correction for the cell's size.", "In r²SCAN another spin lay about as low at a charge of +2 and +1. The hybrid may not have been run with that spin, so such a charge may be more stable than it seems here.", "HSE06 often makes so wide a gap too narrow, by a few tenths of an eV or, in the widest, by over 2 eV, so levels may lie further from one edge or both than is given, and one just inside the true gap may be missed.", "The functionals r²SCAN and HSE06 agree that this defect can turn positive (a donor level) or negative (an acceptor level), but not on its charges: in r²SCAN it is stable at a charge of +4, +3, +2, +1, 0, −1 and −2; in HSE06 at +4, +3, +2, +1, 0 and −1. A level counts here however deep it is, and needn't dope the crystal. Further charges may be stable in r²SCAN. Of the levels that can be compared, (0/−1) differs most: r²SCAN and HSE06 put it 85% and 93% of the way up their gaps, and differ by 8% of the gap. These results aren't independent: the hybrid starts from r²SCAN's structures and spins and tries no other charge, and r²SCAN takes HSE06's band edges. The defect wasn't calculated in DD-RSH-CAM.", "Across a series of dopants between the atoms in this crystal, r²SCAN, HSE06 and DD-RSH-CAM mostly agree on the trend of the levels that all three give as values. Among 5 dopants, 18 pairs of those levels have the same charges and lie at least 5% of the gap apart in some functional, and all three put 17 of these pairs in the same order. That leaves out any level that one of them doesn't settle, on which they may agree less. On whether a dopant can turn positive, negative, both or neither anywhere in the gap, they agree for 6 of the 6 whose stable charges all three give."]}, "run_times": {"this_property": ["Our DFT code, r²SCAN single point (12 atoms, 72 k-points): 8 s on 4 vCPUs (AMD EPYC).", "Our DFT code, HSE06 single point with band energies (12 atoms, 40 k-points, bands at 5 k-points): 29 s on 16 vCPUs (AMD EPYC).", "Our DFT code, r²SCAN single point with band energies (12 atoms, 126 k-points, bands at 4 k-points): 7 s on 4 vCPUs (AMD EPYC).", "Our DFT code, r²SCAN DFPT Γ-point phonons, permittivity and Born charges with their ground state (12 atoms, 72 k-points, further k-points of its own for the field's response): 28 s on 16 vCPUs (Intel Xeon).", "pydefect, finite-size charge corrections, 64 runs: 1 to 4 s each on 4 vCPUs, summing to 2.2 min.", "Its runs, timed or not, include those on the perfect crystal, and the semilocal search for the defect's structures."]}}